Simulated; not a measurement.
{"title": "Diffusion of Pd through HfN, by N vacancies", "series": ["Guests in HfN, on the N site", "Pd in conducting nitrides, on a non-metal's site"], "method": "Plane-wave PAW DFT in our DFT code, in a neutral periodic cell of the ideal crystal, of fixed size, at 0 K, with no zero-point energy or spin–orbit coupling. The learned potential PET-OMat-S 1.0 proposed starting structures, and gives none of the values. r²SCAN relaxed them with quicker settings: a 2×2×2 k-mesh, a smearing of 0.2 eV, coarser grids, larger cores for a host's late metals, and plane waves that fade out around 390 eV. r²SCAN's energies are single points at those structures, on a 6×6×6 mesh (interpolated from a coarser one) with that cutoff at 510 eV and a search for lower electronic and magnetic states, and are extrapolated from a smearing of 0.1 eV to none. PBEsol, RPBE and optB86b-vdW gave single points on the coarse mesh, with spin only where r²SCAN has moments and with those structures stretched to each one's own lattice, and take r²SCAN's correction for the mesh.", "search": "The potential found 5 forms and tried 28 paths between them. r²SCAN then made 4 relaxations, screened the saddles that could matter by single points, and made 5 climbing-image elastic bands, from bent starts. No saddle's vibrations were calculated. The search allows one vacancy, within 5.8 Å of the guest, and at most one host atom on a wrong site, so it leaves out clusters of vacancies. This is diffusion through the perfect lattice, while in a real film grain boundaries are often much faster.", "definitions": "The migration barrier is the highest saddle of the lowest path found on which the guest can travel without end, over the defect's lowest form. The pair has to travel as a whole, so the vacancy must also get round the guest, or leave it and come back. A binding energy is positive where the two attract. The activation energies are the highest saddle over the lone guest on its site, with and without the cost of making the vacancy, and hold at low temperature while few guests are paired. But where a vacancy costs less than the binding energy, most guests on these sites are paired in equilibrium, so the one with equilibrium vacancies counts from the pair, and equals the migration barrier. Clusters aren't allowed for. A guest that prefers another sort of site has to pay that difference too. A removed host atom goes to a reservoir at either of two limits. Each is where the host meets that pure element (hexagonal close-packed Hf; N₂ gas) or, if that comes first, where the other element's vacancies cost nothing. Each method has its own limits, which are named as in r²SCAN. These are outer bounds, which ignore antisites, the host's other compounds and any that the guest would form. A relaxation volume is by how much the defect would swell a free crystal, and directions are on the conventional cell's three axes.", "known_errors": "Against measurements, the main method's activation energies with equilibrium vacancies, taken at a pure element's chemical potential or midway between the two and not at these records' narrower limits, were 51% off on average (2.25 eV, and at worst 101% too high, for Mo in MoSi₂) for 10 cases in TiC, ZrC, NbC, NiAl, MoSi₂, TiSi₂, CoSi₂ and TiN, and 9 were too high. That misses our mark for the values. The other functionals erred alike. The cell's size and the search's limits explain a part. The rest, which wasn't tested, is probably that real samples are off stoichiometry, and diffuse by clusters of defects or along boundaries. So diffusion in a real film may be many decades faster. The barrier wasn't checked apart from the other terms. In tests, a final mesh 1.6 times as dense moved 9 barriers by 0.01 eV on average (0.4% of their size, and 0.03 eV at most), and 21 vacancies' formation energies by 0.03 eV on average (1.4% of their size, and 0.13 eV at most). Cells of twice the size moved 14 barriers by 0.09 eV on average (3.0% of their size, and 0.39 eV at most), and 12 vacancies' formation energies by 0.07 eV on average (2.3% of their size, and 0.29 eV at most). VASP in our DFT code's place moved 7 barriers by 0.01 eV on average (0.3% of their size, and 0.02 eV at most), and 4 vacancies' formation energies by 0.01 eV on average (0.3% of their size, and 0.02 eV at most). The search can miss a lower path or form. Of 53 routes that a test searched again, twice as hard and with other potentials, 4 ended with a saddle or a resting form over 0.1 eV lower, and 2 with one that much higher, by up to 23% of the barrier. Binding energies are less sure in proportion. The denser mesh moved 7 of them by 0.03 eV on average (9% of their size, and 0.06 eV at most), and the larger cells moved 10 by 0.04 eV (10%, and 0.14 eV at most).", "host": {"name": "HfN", "structure": "rock salt", "space_group": "Fm-3m (225)", "r²SCAN lattice constants, Å": [4.526, 4.526, 4.526], "r²SCAN bulk modulus, GPa": 282, "supercell": "128 sites, at least 12.8 Å from their images", "formation energy, eV per atom": {"r²SCAN": -1.88, "PBEsol": -1.88, "RPBE": -1.46, "optB86b-vdW": -1.88}, "r²SCAN mean Bader charges, e": {"Hf": 2.02, "N": -2.02}, "r²SCAN chemical potentials, in eV from the pure elements'": {"Hf-rich (where N vacancies cost nothing)": {"Hf": -0.43, "N": -3.33}, "N-rich (where Hf vacancies cost nothing)": {"Hf": -1.31, "N": -2.44}}}, "values": {"migration barrier, eV": {"r²SCAN": 3.31, "PBEsol": 3.4, "RPBE": 3.02, "optB86b-vdW": 3.35}, "vacancy's formation energy, eV": {"against pure N": {"r²SCAN": 3.33, "PBEsol": 3.4, "RPBE": 2.54, "optB86b-vdW": 3.44}, "Hf-rich (where N vacancies cost nothing)": {"r²SCAN": 0.0, "PBEsol": 0.0, "RPBE": 0.0, "optB86b-vdW": 0.0}, "N-rich (where Hf vacancies cost nothing)": {"r²SCAN": 0.89, "PBEsol": 1.9, "RPBE": 0.77, "optB86b-vdW": 1.66}}, "activation energy with equilibrium vacancies, eV": {"Hf-rich (where N vacancies cost nothing)": {"r²SCAN": 3.31, "PBEsol": 3.4, "RPBE": 3.02, "optB86b-vdW": 3.35}, "N-rich (where Hf vacancies cost nothing)": {"r²SCAN": 4.15, "PBEsol": 5.24, "RPBE": 3.75, "optB86b-vdW": 4.97}}, "binding energy of the lowest pair, eV": {"r²SCAN": 0.05, "PBEsol": 0.05, "RPBE": 0.03, "optB86b-vdW": 0.04}, "activation energy at a fixed concentration of vacancies, eV": {"r²SCAN": 3.26, "PBEsol": 3.35, "RPBE": 2.99, "optB86b-vdW": 3.31}, "r²SCAN binding energy of a pair 5.54 Å apart, eV": 0.03, "the path's highest hop that moves the guest": {"in which": "the guest moves 2.99 Å", "its top over the lowest pair, eV": {"r²SCAN": 2.83, "PBEsol": 2.86, "RPBE": 2.7, "optB86b-vdW": 2.87}}, "directions": "That barrier is for travel in all three dimensions.", "agreement": "r²SCAN, PBEsol, RPBE and optB86b-vdW put the migration barrier from 3.02 to 3.40 eV, a spread of 11% of r²SCAN's value."}, "rates": {"about": "Each is log₁₀ of a rate in s⁻¹, as ν exp(−E/kT) with that functional's energy. ν is 10 THz, the frequency in a sine-shaped well of the limiting hop's r²SCAN height, length and mass. That leaves out the entropy and the number of equivalent hops, which can add two or more decades, and an error of 0.1 eV is 0.75 decades at 400 °C.", "one pair's passages over the highest saddle": {"100 °C": {"r²SCAN": -31.7, "PBEsol": -32.9, "RPBE": -27.8, "optB86b-vdW": -32.3}, "400 °C": {"r²SCAN": -11.8, "PBEsol": -12.5, "RPBE": -9.6, "optB86b-vdW": -12.1}, "800 °C": {"r²SCAN": -2.6, "PBEsol": -3.0, "RPBE": -1.2, "optB86b-vdW": -2.7}}}, "the lowest form, in r²SCAN": {"form": "The guest is on a site of N, 0.04 Å from its centre. Empty site: N (4.5 Å from the guest).", "guest's nearest atoms' distances, Å": {"Hf": [2.46, 2.46, 2.46, 2.46, 2.48, 2.5]}, "guest's Bader charge, e": -1.73, "guest's Bader volume, Å³": 19.3, "guest's moment, μB": 0.0, "relaxation volume, Å³": 14.9, "atoms around the guest (x y z from it, Å)": "Hf -0.05 0.00 -2.46; Hf -0.05 -2.46 0.00; Hf -0.04 0.01 2.46; Hf -0.04 2.46 0.01; Hf 2.48 0.01 0.01; Hf -2.50 0.00 0.00; N 2.25 -2.30 0.00; N 2.25 0.00 -2.30; N 2.24 0.00 2.31; N 2.24 2.31 0.01; N -0.03 -2.28 -2.28; N -0.04 2.29 -2.29; N -0.04 -2.29 2.29; N -0.03 2.29 2.29; N -2.33 -2.29 0.01; N -2.33 0.01 -2.29; N -2.33 2.30 0.01; N -2.33 0.01 2.30"}, "the highest saddle, in r²SCAN": {"on a hop in which": "an atom of N moves 3.29 Å", "that atom's nearest atoms' distances, Å": {"Hf": [1.98, 2.02, 2.07], "Pd": [2.11], "N": [2.55]}, "guest's nearest atoms' distances, Å": {"N": [2.11], "Hf": [2.45, 2.46, 2.46, 2.48, 2.52, 2.53]}, "guest's Bader charge, e": -1.46, "guest's Bader volume, Å³": 18.2, "guest's moment, μB": 0.0, "relaxation volume, Å³": 21.8, "atoms around the guest (x y z from it, Å)": "N -1.35 0.70 1.46; Hf 0.03 -2.45 -0.06; Hf 2.46 0.00 -0.05; Hf -0.07 2.46 0.00; Hf 0.01 0.00 -2.48; Hf -2.52 0.01 -0.10; Hf 0.15 -0.04 2.53; N -2.27 -2.27 -0.04; N 0.04 -2.28 2.26; N 2.31 2.29 -0.05; N 2.31 -2.29 -0.04; N 0.00 2.30 -2.30; N 0.00 -2.29 -2.33; N 2.30 0.00 -2.33; N 2.37 -0.04 2.27; N -2.30 0.00 -2.34; N -2.37 2.39 -0.14"}, "path": {"about": "Energies here are r²SCAN's with the quicker settings, over form A, which is the lowest with the final ones. These hops can be repeated without end, and each round advances the guest by 1.6 Å along [1 1 0] on average.", "forms": {"A": {"energy, eV": 0.0, "form": "The guest is on a site of N, 0.04 Å from its centre. Empty site: N (4.5 Å from the guest)."}, "B": {"energy, eV": 0.04, "form": "The guest is on a site of N, 0.1 Å from its centre. Empty site: N (3.1 Å from the guest)."}}, "hops": [{"from": "B", "to": "B", "in which": "the guest moves 2.99 Å", "top, eV": 2.84}, {"from": "B", "to": "B", "in which": "an atom of N moves 3.29 Å", "top, eV": 3.28}]}, "run_times": ["r²SCAN relaxation of the perfect supercell, in our DFT code (128 atoms): 129 s on 16 vCPUs (AMD EPYC).", "r²SCAN single points at the full cutoff, on the fine mesh with a search for lower electronic states, and on the coarse mesh, in our DFT code, 5 runs (127 to 128 atoms): 49 to 59 s each on one H100.", "single points in PBEsol, RPBE, optB86b-vdW, in our DFT code, 4 runs (127 to 128 atoms): 206 to 2,007 s each on 8 vCPUs (AMD EPYC, Intel Xeon).", "relaxations of a reference crystal or molecule in each functional, in our DFT code, 8 runs (1 to 2 atoms): 8 to 22 s each on 8 vCPUs (AMD EPYC, Intel Xeon).", "a search for forms and paths with the learned potential PET-OMat-S 1.0, which only proposes structures (127 atoms): 354 s on 8 vCPUs (Intel Xeon).", "a stretch of the search for the lowest path, which is many r²SCAN relaxations and elastic bands, in our DFT code, 2 runs (127 atoms): 1,310 to 3,037 s each on 16 vCPUs (AMD EPYC, Intel Xeon).", "r²SCAN single points at the full cutoff, on the fine mesh with a search for lower electronic states, and on the coarse mesh, in our DFT code, 3 runs (127 atoms): 1,180 to 1,479 s each on 32 vCPUs (Intel Xeon).", "a search for single sites' forms with the learned potential PET-OMat-S 1.0, which only proposes structures, 2 runs (127 to 128 atoms): 79 to 258 s each on 4 vCPUs (AMD EPYC, Intel Xeon).", "r²SCAN relaxations of one site, in our DFT code, 2 runs (127 to 128 atoms): 124 to 182 s each on 8 vCPUs (AMD EPYC)."]}